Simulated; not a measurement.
{"formula": "Ti5In2Bi", "space_group": "I4/mmm", "property": "a calculation that gave no result", "of": {"calculation": "magnetocrystalline anisotropy", "settings": {"functional": "r2SCAN", "self-consistent": false}}, "method": {"name": "magnetocrystalline anisotropy, for the crystal as relaxed in r²SCAN", "program": "dft"}, "caution": "The crystal's structure or ground state is in some doubt; see the notes after the results.", "structure": {"cell": {"a": 4.195, "c": 17.24}, "sites": [["Ti", "2a", 0, 0, 0], ["Ti", "8g", 0, 0.5, 0.1236], ["In", "4e", 0, 0, 0.2485], ["Bi", "2b", 0, 0, 0.5]], "relaxed_in": "r²SCAN", "starting_structure": "a calculated one from the Alexandria database"}, "ground_state": {"method": "r²SCAN", "program": "dft", "energy_above_hull_meV_per_atom": 36, "magnetic_order": "antiferromagnetic"}, "notes_on_the_results": {"notes": ["The anisotropy is not settled, since spin–orbit coupling cants the spins or mixes the levels too strongly for second variation to hold. Second variation gives K = 42.00 MJ/m³, which isn't given as a value. Spin–orbit coupling is added to the collinear state by second variation. In r²SCAN the spin moments within atomic spheres are Ti2 ±0.74 μB. The finest k-mesh has 1,512 points, with 168 empty bands and a smearing of 0.1 eV.", "The remaining notes are on the crystal's structure and ground state.", "Only some starts reach its moments, and DFT often gives such a metal moments that the real one lacks, so this one's may not be real."]}, "run_times": {"this_calculation": ["r²SCAN single point with force-theorem magnetic anisotropy, 2 runs (16 atoms, 189 k-points, spin-polarised): 1.9 min and 6.7 min (1,512-point k-mesh for the non-self-consistent bands) on 16 vCPUs (AMD EPYC).", "pymatgen, Ewald sums of magnetic dipoles: 2 s on 4 vCPUs (Intel Xeon).", "Together these used 2.3 vCPU-hours."]}}